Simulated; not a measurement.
{"series": "Ions by the loss of NMe2 from Hf(NMe2)X2, in the gas", "what_changes": "the ligand X", "about": "These values are gathered from the members' own records, and the series may have further members that aren't given here. A pair of members is compared in the methods that have both. The methods disagree on it if two put it in opposite orders, each by more than any stated margin, and it's otherwise too close to tell if one is within that margin. Signs are counted likewise. A percentage is null where the mean size is within the margin. Agreement between methods doesn't show that they're right.", "quantities": [{"quantity": "the threshold at 0 K of dissociative attachment, with the electron on what is lost, in eV", "methods_and_checks": ["A threshold is the least energy that an electron has to bring for the parts at rest, with no barrier or resonance calculated, and a negative one means that the step gives out energy. Single points in PySCF, in a triple-zeta basis with diffuse functions (quadruple zeta for CCSD(T)), on ωB97X-D3(BJ) structures, with a shared spin–orbit shift and, unless the value is vertical, zero-point energy. A member may never have been made. Each ion has the lowest form that any start reached. Other isomers weren't searched for, and may lie lower. Thresholds of attachment aren't checked against measurements."], "members": [{"member": "e⁻ + HfF2(NMe2) → HfF2 + NMe2⁻ (X = F)", "ωB97M-V": 3.33, "PBE0-D3(BJ)": 3.63, "r²SCAN-D4": 3.64, "B2GP-PLYP-D3(BJ)": 3.55, "CCSD(T)": 3.31}, {"member": "e⁻ + HfCl2(NMe2) → HfCl2 + NMe2⁻ (X = Cl)", "note": "In the reference determinant of CCSD(T), HfCl2 is a mixture of spins (⟨S²⟩ is 0.51, against 0.00 for a pure singlet), which makes CCSD(T) and B2GP-PLYP-D3(BJ) less sure.", "ωB97M-V": 3.47, "PBE0-D3(BJ)": 3.7, "r²SCAN-D4": 3.75, "B2GP-PLYP-D3(BJ)": 3.75, "CCSD(T)": 3.59}, {"member": "e⁻ + Hf(NH2)2(NMe2) → Hf(NH2)2 + NMe2⁻ (X = NH2, amido)", "ωB97M-V": 3.23, "PBE0-D3(BJ)": 3.46, "r²SCAN-D4": 3.71, "B2GP-PLYP-D3(BJ)": 3.4, "CCSD(T)": 3.22}, {"member": "e⁻ + Hf(NMe2)(OH)2 → Hf(OH)2 + NMe2⁻ (X = OH, hydroxo)", "ωB97M-V": 3.18, "PBE0-D3(BJ)": 3.44, "r²SCAN-D4": 3.72, "B2GP-PLYP-D3(BJ)": 3.38, "CCSD(T)": 3.19}], "agreement": {"margin": 0.05, "all methods": {"on_each_member's_sign": {"agree": 4, "disagree": 0}, "on_each_pair's_order": {"agree": 1, "disagree": 2, "too_close_to_tell": 3}}, "PBE0-D3(BJ) against ωB97M-V": {"on_each_member's_sign": {"agree": 4, "disagree": 0}, "on_each_pair's_order": {"agree": 5, "disagree": 0, "too_close_to_tell": 1}, "mean_difference": 0.255, "mean_absolute_difference_as_percent_of_the_mean_size": 7.7, "mean_absolute_difference_in_changes_between_members_as_percent_of_their_mean_size": 24.7}, "r²SCAN-D4 against ωB97M-V": {"on_each_member's_sign": {"agree": 4, "disagree": 0}, "on_each_pair's_order": {"agree": 1, "disagree": 2, "too_close_to_tell": 3}, "mean_difference": 0.402, "mean_absolute_difference_as_percent_of_the_mean_size": 12.2, "mean_absolute_difference_in_changes_between_members_as_percent_of_their_mean_size": 97.9}, "B2GP-PLYP-D3(BJ) against ωB97M-V": {"on_each_member's_sign": {"agree": 4, "disagree": 0}, "on_each_pair's_order": {"agree": 5, "disagree": 0, "too_close_to_tell": 1}, "mean_difference": 0.217, "mean_absolute_difference_as_percent_of_the_mean_size": 6.6, "mean_absolute_difference_in_changes_between_members_as_percent_of_their_mean_size": 36.1}, "CCSD(T) against ωB97M-V": {"on_each_member's_sign": {"agree": 4, "disagree": 0}, "on_each_pair's_order": {"agree": 5, "disagree": 0, "too_close_to_tell": 1}, "mean_difference": 0.025, "mean_absolute_difference_as_percent_of_the_mean_size": 1.2, "mean_absolute_difference_in_changes_between_members_as_percent_of_their_mean_size": 45.4}}}, {"quantity": "the threshold at 0 K of dissociative ionisation, in eV", "methods_and_checks": ["A threshold is the least energy that an electron has to bring for the parts at rest, with no barrier or resonance calculated, and a negative one means that the step gives out energy. Single points in PySCF, in a triple-zeta basis with diffuse functions (quadruple zeta for CCSD(T)), on ωB97X-D3(BJ) structures, with a shared spin–orbit shift and, unless the value is vertical, zero-point energy. A member may never have been made. Each ion has the lowest form that any start reached. Other isomers weren't searched for, and may lie lower. The check that follows covers only the members that are marked as within it. On 16 measured thresholds of dissociative ionisation (of halomethanes, three hydrides and three carbonyls), ωB97M-V is off by a mean of 0.25 eV (2.1%), which passes the limit of 3% that was set beforehand, as do its trends."], "members": [{"member": "e⁻ + HfF2(NMe2) → HfF2⁺ + NMe2 + 2 e⁻ (X = F)", "ωB97M-V": 11.58, "PBE0-D3(BJ)": 11.54, "r²SCAN-D4": 11.52, "B2GP-PLYP-D3(BJ)": 11.7, "CCSD(T)": 11.68}, {"member": "e⁻ + HfCl2(NMe2) → HfCl2⁺ + NMe2 + 2 e⁻ (X = Cl)", "ωB97M-V": 11.6, "PBE0-D3(BJ)": 11.51, "r²SCAN-D4": 11.5, "B2GP-PLYP-D3(BJ)": 11.68, "CCSD(T)": 11.72}, {"member": "e⁻ + Hf(NH2)2(NMe2) → Hf(NH2)2⁺ + NMe2 + 2 e⁻ (X = NH2, amido)", "ωB97M-V": 10.06, "PBE0-D3(BJ)": 9.95, "r²SCAN-D4": 9.99, "B2GP-PLYP-D3(BJ)": 10.12, "CCSD(T)": 10.21}, {"member": "e⁻ + Hf(NMe2)(OH)2 → Hf(OH)2⁺ + NMe2 + 2 e⁻ (X = OH, hydroxo)", "ωB97M-V": 10.31, "PBE0-D3(BJ)": 10.21, "r²SCAN-D4": 10.23, "B2GP-PLYP-D3(BJ)": 10.39, "CCSD(T)": 10.43}], "agreement": {"margin": 0.05, "all methods": {"on_each_member's_sign": {"agree": 4, "disagree": 0}, "on_each_pair's_order": {"agree": 5, "disagree": 0, "too_close_to_tell": 1}}, "PBE0-D3(BJ) against ωB97M-V": {"on_each_member's_sign": {"agree": 4, "disagree": 0}, "on_each_pair's_order": {"agree": 5, "disagree": 0, "too_close_to_tell": 1}, "mean_difference": -0.085, "mean_absolute_difference_as_percent_of_the_mean_size": 0.8, "mean_absolute_difference_in_changes_between_members_as_percent_of_their_mean_size": 3.7}, "r²SCAN-D4 against ωB97M-V": {"on_each_member's_sign": {"agree": 4, "disagree": 0}, "on_each_pair's_order": {"agree": 5, "disagree": 0, "too_close_to_tell": 1}, "mean_difference": -0.0775, "mean_absolute_difference_as_percent_of_the_mean_size": 0.7, "mean_absolute_difference_in_changes_between_members_as_percent_of_their_mean_size": 2.2}, "B2GP-PLYP-D3(BJ) against ωB97M-V": {"on_each_member's_sign": {"agree": 4, "disagree": 0}, "on_each_pair's_order": {"agree": 5, "disagree": 0, "too_close_to_tell": 1}, "mean_difference": 0.085, "mean_absolute_difference_as_percent_of_the_mean_size": 0.8, "mean_absolute_difference_in_changes_between_members_as_percent_of_their_mean_size": 3.1}, "CCSD(T) against ωB97M-V": {"on_each_member's_sign": {"agree": 4, "disagree": 0}, "on_each_pair's_order": {"agree": 5, "disagree": 0, "too_close_to_tell": 1}, "mean_difference": 0.123, "mean_absolute_difference_as_percent_of_the_mean_size": 1.1, "mean_absolute_difference_in_changes_between_members_as_percent_of_their_mean_size": 2.5}}}, {"quantity": "the threshold at 0 K of dissociative attachment, with the electron on what remains, in eV", "methods_and_checks": ["A threshold is the least energy that an electron has to bring for the parts at rest, with no barrier or resonance calculated, and a negative one means that the step gives out energy. Single points in PySCF, in a triple-zeta basis with diffuse functions (quadruple zeta for CCSD(T)), on ωB97X-D3(BJ) structures, with a shared spin–orbit shift and, unless the value is vertical, zero-point energy. A member may never have been made. Each ion has the lowest form that any start reached. Other isomers weren't searched for, and may lie lower. Thresholds of attachment aren't checked against measurements."], "members": [{"member": "e⁻ + HfF2(NMe2) → HfF2⁻ + NMe2 (X = F)", "ωB97M-V": 3.0, "PBE0-D3(BJ)": 3.11, "r²SCAN-D4": 3.18, "B2GP-PLYP-D3(BJ)": 3.19, "CCSD(T)": 3.05}, {"member": "e⁻ + HfCl2(NMe2) → HfCl2⁻ + NMe2 (X = Cl)", "ωB97M-V": 2.68, "PBE0-D3(BJ)": 2.82, "r²SCAN-D4": 2.92, "B2GP-PLYP-D3(BJ)": 2.86, "CCSD(T)": 2.76}, {"member": "e⁻ + Hf(NH2)2(NMe2) → Hf(NH2)2⁻ + NMe2 (X = NH2, amido)", "ωB97M-V": 3.66, "PBE0-D3(BJ)": 3.64, "r²SCAN-D4": 3.68, "B2GP-PLYP-D3(BJ)": 3.78, "CCSD(T)": 3.62}, {"member": "e⁻ + Hf(NMe2)(OH)2 → Hf(OH)2⁻ + NMe2 (X = OH, hydroxo)", "ωB97M-V": 3.54, "PBE0-D3(BJ)": 3.59, "r²SCAN-D4": 3.64, "B2GP-PLYP-D3(BJ)": 3.69, "CCSD(T)": 3.54}], "agreement": {"margin": 0.05, "all methods": {"on_each_member's_sign": {"agree": 4, "disagree": 0}, "on_each_pair's_order": {"agree": 5, "disagree": 0, "too_close_to_tell": 1}}, "PBE0-D3(BJ) against ωB97M-V": {"on_each_member's_sign": {"agree": 4, "disagree": 0}, "on_each_pair's_order": {"agree": 5, "disagree": 0, "too_close_to_tell": 1}, "mean_difference": 0.07, "mean_absolute_difference_as_percent_of_the_mean_size": 2.5, "mean_absolute_difference_in_changes_between_members_as_percent_of_their_mean_size": 15.5}, "r²SCAN-D4 against ωB97M-V": {"on_each_member's_sign": {"agree": 4, "disagree": 0}, "on_each_pair's_order": {"agree": 5, "disagree": 0, "too_close_to_tell": 1}, "mean_difference": 0.135, "mean_absolute_difference_as_percent_of_the_mean_size": 4.2, "mean_absolute_difference_in_changes_between_members_as_percent_of_their_mean_size": 21.3}, "B2GP-PLYP-D3(BJ) against ωB97M-V": {"on_each_member's_sign": {"agree": 4, "disagree": 0}, "on_each_pair's_order": {"agree": 6, "disagree": 0}, "mean_difference": 0.16, "mean_absolute_difference_as_percent_of_the_mean_size": 5.0, "mean_absolute_difference_in_changes_between_members_as_percent_of_their_mean_size": 6.9}, "CCSD(T) against ωB97M-V": {"on_each_member's_sign": {"agree": 4, "disagree": 0}, "on_each_pair's_order": {"agree": 6, "disagree": 0}, "mean_difference": 0.0225, "mean_absolute_difference_as_percent_of_the_mean_size": 1.3, "mean_absolute_difference_in_changes_between_members_as_percent_of_their_mean_size": 11.8}}}]}